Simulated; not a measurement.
{"formula": "CoIn2Se4", "space_group": "I-42m", "property": "altermagnetism and spin splitting", "method": {"name": "r²SCAN+rVV10", "program": "dft", "known_error": "Its classing of a given order agreed with a second analysis for all 137 antiferromagnets in our tests, so it is as sure as the calculated order and structure."}, "notes": ["These values belong to the calculated collinear order, which may well not be the real one, and another order would have others.", "In the calculated order, spins are opposed in half of the Co–Co pairs at 5.77 Å and in half at 6.93 Å. The real crystal's pattern can be another.", "The remaining notes are on the crystal's structure and ground state.", "Without a U, the gap in r²SCAN+rVV10 of a compound with moments on an open d shell can be several times too narrow.", "r²SCAN+rVV10 can choose the wrong magnetic order, or give one to a crystal that really has none."], "structure": {"cell": {"a": 5.773, "c": 11.208}, "sites": [["Co", "2a", 0, 0, 0], ["In", "4d", 0, 0.5, 0.25], ["Se", "8i", 0.2429, 0.2429, 0.3937]], "relaxed_in": "r²SCAN+rVV10", "starting_structure": "a calculated one from the Open Quantum Materials Database"}, "values": {"is_altermagnet": false, "largest_spin_moment_within_a_sphere_μB": 2.36}, "ground_state": {"method": "r²SCAN+rVV10", "program": "dft", "energy_above_hull_meV_per_atom": 0, "magnetic_order": "antiferromagnetic"}, "notes_on_the_results": {"notes": ["It isn't an altermagnet, since a translation takes one spin's atoms to the other's, which makes the two spins' bands the same at every k-point. None of the orders that were searched is one."]}}